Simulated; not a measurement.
{"formula": "W3MnB3", "space_group": "Cmcm", "property": "plasma frequency and Fermi velocity", "method": {"name": "r²SCAN", "program": "The DFT code and BoltzTraP2 26.3.1", "known_error": "In our tests on 28 metals, its plasma frequencies missed the measured ones by 13% in the median and were mostly too high, most of all in the magnets Fe and FeSn, at 1.7 and 2.6 times the measured."}, "notes": ["BoltzTraP2 interpolated the bands from 1730 irreducible k-points. The sums over the Fermi surface are at 300 K, without spin–orbit coupling. The plasma frequency is Drude's, unscreened. All electrons are taken to have one mean free path λ, which isn't calculated. Correlations that make electrons heavier are left out.", "These are the figures of the magnetic order that is given, and can change much with that order.", "The remaining notes are on the crystal's structure and ground state.", "A non-collinear magnetic order, of which none was calculated, may be lower.", "r²SCAN can give a metal moments that are too large, or that the real one lacks, and can choose the wrong order."], "caution": "The crystal's structure or ground state is in some doubt; see the notes after the results.", "structure": {"cell": {"a": 3.154, "b": 8.494, "c": 10.918}, "sites": [["W", "4c", 0, 0.0057, 0.25], ["W", "8f", 0, 0.294, 0.1077], ["Mn", "4a", 0, 0, 0], ["B", "4c", 0, 0.7138, 0.25], ["B", "8f", 0, 0.4073, 0.607]], "relaxed_in": "r²SCAN", "starting_structure": "a calculated one, made by putting other elements into a structure from the Materials Project or the Crystallography Open Database and relaxing it with the learned potential PET-OMat"}, "values": {"plasma_frequency_eV": 3.72, "rms_fermi_velocity_1e5_m_per_s": 3.58, "resistivity_times_mean_free_path_1e-16_ohm_m2": 14.1, "lowest_plasma_frequency_eV": 3.63, "highest_plasma_frequency_eV": 3.84, "resistivity_times_mean_free_path_along_best_axis_1e-16_ohm_m2": 12.9, "resistivity_times_mean_free_path_along_worst_axis_1e-16_ohm_m2": 15.4, "spin_polarisation_of_current_percent": -26}, "ground_state": {"method": "r²SCAN", "program": "dft", "energy_above_hull_meV_per_atom": 34, "magnetic_order": "ferromagnetic", "kind_of_order_is_decided_in_this_method": false}, "notes_on_the_results": {"notes": ["The plasma frequency is 3.84 eV along c, 3.68 along a and 3.63 along b, with a root mean square of 3.72.", "The resistivity times λ is 12.9 × 10⁻¹⁶ Ω m² along c, 14.1 along a and 15.4 along b, with a harmonic mean of 14.1.", "The mean plasma frequency is 2.26 eV for the majority spin and 2.95 eV for the minority spin, which add in squares. In these sums the two spins have 0.21 and 0.22 states per eV and atom, with root-mean-square velocities of 3.11 and 4.00 × 10⁵ m/s. With one relaxation time, the current's spin polarisation is 26%, in favour of the minority spin.", "The remaining notes are on the crystal's structure and ground state.", "The magnetic order is undecided, since the lowest states are too close to rank with confidence."]}, "run_times": {"this_property": ["r²SCAN single point with band energies, 10 runs (14 atoms, 648 k-points, spin-polarised): from 21 s (bands at 310 k-points) to 39 s (bands at 320 k-points) on 16 vCPUs (AMD EPYC), summing to 5.2 min.", "BoltzTraP2, band interpolation and Boltzmann transport, 4 runs (14 atoms): from 6 s (18 bands, 96 irreducible k-points) to 24 s (19 bands, 1,730 irreducible k-points) on 4 vCPUs (AMD EPYC), summing to 46 s.", "Together these used 87 vCPU-minutes."]}}